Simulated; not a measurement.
{"formula": "HfP2", "space_group": "Pnma", "property": "relaxed structure and formation energy", "method": {"name": "r²SCAN", "program": "dft", "known_error": "On compounds other than oxides and halides in our tests, it missed measured formation enthalpies by 0.06 eV per atom and volumes by 1.6% on average. Its competing phases and elements may have used any of our builds. Put on one zero, their energies agreed within 0.13 meV per atom in nine of ten, but about one magnetic run in fifty ended in another state."}, "notes": ["A learned potential took the relaxation's first steps, and DFT finished it. No distortion of lower symmetry was looked for, except any that an order of spins or orbitals brings, so the crystal may be unstable against one.", "The hull is built from a list of measured and predicted phases of these elements, in the same method. Most of those were relaxed by a learned potential and then loosely by DFT, which in a few left the potential's cell as it was.", "In our tests the cohesive energies of 22 transition metals missed by 0.4 eV per atom on average, and a compound carries its elements' errors in proportion.", "The states at the Fermi level are averaged over about 0.1 eV.", "A label such as P1 counts that element's sites, in the structure's order.", "The formation energy is relative to hcp Hf and black P (measured enthalpies usually start from red P or else from white P, which lies higher).", "A real form can lie above another if it is made at high pressure or temperature. DFT can also misrank two forms, as r²SCAN puts rutile above anatase, and hcp Co above bcc."], "structure": {"cell": {"a": 6.474, "b": 3.506, "c": 8.672}, "sites": [["Hf", "4c", 0.2207, 0.25, 0.1634], ["P", "4c", 0.0932, 0.25, 0.8558], ["P", "4c", 0.1088, 0.25, 0.4607]], "relaxed_in": "r²SCAN", "before_relaxation": {"source": "a calculated one from the Materials Project", "space_group": "Pnma", "cell": {"a": 6.473, "b": 3.498, "c": 8.652}, "sites": [["Hf", "4c", 0.2205, 0.25, 0.1634], ["P", "4c", 0.0924, 0.25, 0.8559], ["P", "4c", 0.1082, 0.25, 0.4606]]}}, "values": {"formation_energy_eV_per_atom": -1.012, "energy_above_hull_meV_per_atom": 6, "cohesive_energy_eV_per_atom": 5.39, "band_gap_eV": 0.0, "states_at_fermi_level_per_eV_per_atom": 0.11, "unenhanced_sommerfeld_coefficient_mJ_per_K2_per_mol_of_atoms": 0.27, "density_g_per_cm3": 8.11, "volume_Å3_per_atom": 16.4, "magnetic_order": "none", "formation_energy_with_spin_orbit_eV_per_atom": -1.009, "band_gap_with_spin_orbit_eV": 0.0, "states_at_fermi_level_with_spin_orbit_per_eV_per_atom": 0.11, "dimensions_of_bonding": 3, "is_polar": false, "nearest_neighbours_Å": {"P–P": 2.35, "Hf–P": 2.68}, "neighbours": {"Hf": "9 P at 2.68 to 2.79 Å", "P1": "5 Hf (2 at 2.69, 2 at 2.70 and 1 at 2.79 Å) and 2 P at 2.76 Å", "P2": "4 P (2 at 2.35 and 2 at 2.76 Å, the nearest two 96° apart) and 4 Hf (1 at 2.68, 2 at 2.72 and 1 at 2.73 Å)"}, "shortest_distances_of_other_pairs_Å": {"Hf–Hf": 3.51}, "lowest_mixture_of_other_formulas": [{"formula": "HfP", "space_group": "P6_3/mmc", "share_of_atoms": 0.667, "formation_energy_eV_per_atom": -1.437, "structure_is_from": "the Materials Project"}, {"formula": "P", "space_group": "P2/c", "share_of_atoms": 0.333, "formation_energy_eV_per_atom": -0.02, "lies_below_the_elements_reference": true}], "energy_above_that_mixture_meV_per_atom": -47}, "measured": ["Measured: density 8.165 g/cm³ (X-ray)."], "notes_on_the_results": {"notes": ["The values with spin–orbit coupling rest on a further run, with no atom moved. All the others leave it out. The coupling's change in the states at the Fermi level is only rough, above all near a band's edge, since its tetrahedra aren't corrected for the bands' curvature.", "Through its 9 P, Hf shares faces with 4 Hf, edges with 8 Hf, and corners with 4 Hf.", "The crystal lies 6 meV per atom above another structure of this formula, one from Alexandria in space group I4/mcm. That structure has a formation energy of −1.018 eV per atom and 17.0 Å³ per atom, and is listed with 6 atoms in its primitive cell. On its own mesh of k-points, that structure's gap is zero in r²SCAN.", "The relaxed crystal is itself among the listed phases, one from the Materials Project, and the Materials Project or the COD lists a sample in its space group.", "No lower state came from starting with parallel spins.", "It has no gap, as the valence and conduction bands overlap, by at least 0.49 eV.", "With spin–orbit coupling it has no gap, as the valence and conduction bands overlap by at least 0.46 eV. Without it there is none, as they overlap by at least 0.49 eV. The two overlaps come from different k-points, so a change in them needn't all be the coupling's."]}, "run_times": {"relaxation_and_ground_state": ["r²SCAN single point, 5 runs (12 atoms): from 10 s (168 k-points, light settings) to 28 s (420 k-points) on 4 vCPUs (AMD EPYC), summing to 86 s.", "r²SCAN relaxation (12 atoms, 192 k-points, 6 steps): 11 s on 16 vCPUs (AMD EPYC).", "r²SCAN single point with band energies, 2 runs (12 atoms, 240 k-points): 13 s (bands at 212 k-points) and 27 s (bands at 643 k-points) on 16 vCPUs (AMD EPYC).", "r²SCAN single point with band energies, 2 runs (12 atoms, 240 k-points): 20 s (bands at 27 k-points) and 22 s (bands at 37 k-points) on 4 vCPUs (AMD EPYC).", "r²SCAN single point with density of states (12 atoms, 108 k-points, 864-point k-mesh for the density of states): 12 s on 16 vCPUs (AMD EPYC).", "r²SCAN+SOC single point with density of states (12 atoms, 108 k-points, 864-point k-mesh for the density of states): 32 s on 16 vCPUs (AMD EPYC).", "r²SCAN+SOC single point with band energies (12 atoms, 108 k-points, bands at 16 k-points): 14 s on 16 vCPUs (AMD EPYC).", "Together these used 38 vCPU-minutes."]}}